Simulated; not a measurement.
{"formula": "Cd3ZnO4", "space_group": "Pmn2_1", "property": "point defect", "of": {"defect": "interstitial H"}, "method": {"name": "r²SCAN supercell at one k-point, searched from several starting structures in PBEsol, relaxed in VASP, given its energies by single points in our DFT code, corrected for its size, and set against HSE06's band edges", "program": "VASP 6.6.1 for the supercells' structures, with our DFT code for their energies, our DFT code for the band edges and the permittivity, and pydefect 0.10.1 for the correction", "known_error": "Hydrogen's levels were 0.07 eV from measured ones on average in eight semiconductors; formation energies were 0.5 eV off for Schottky and Frenkel pairs, nearly all in halides, and a like calculation of neutral oxygen vacancies was 0.8 eV off. All those tests but the oxygen vacancies' had VASP's energies for the supercells, and not our DFT code's. The cells weren't relaxed again in our DFT code, which would usually change the energies only slightly."}, "notes": ["Only its likeliest places were calculated, so a lower one may have been missed. Only the nearest neighbours are listed, so longer bonds may be left out.", "The remaining notes are on the crystal's structure and ground state.", "The gap of an oxide of Zn, Cd, In or tetravalent Sn in r²SCAN is often half the real one."], "caution": "Some of these results are doubtful; see the notes after them.", "values": {"host_band_gap_eV": 1.3, "stable_charges": [1, 0], "transition_levels": [{"charges": "+1/0", "above_valence_band_eV": 1.29, "below_conduction_band_eV": 0.01, "kind": "shallow donor"}], "formation_energy_with_fermi_level_at_valence_band_top_eV": {"+1": -1.09, "0": 0.2}, "formation_energy_with_fermi_level_in_mid_gap_eV": -0.44, "growth_for_these_energies": {"favours_the_defect": "most", "chemical_potentials_from_elements_at_0_K_eV": {"H": -0.71}, "in_equilibrium_with": ["H₂ gas at 1000 K and 1 bar"]}}, "structure": {"cell": {"a": 7.052, "b": 6.117, "c": 5.57}, "sites": [["Cd", "2a", 0, 0.1581, 0], ["Cd", "4b", 0.2477, 0.3307, 0.498], ["Zn", "2a", 0, 0.8292, 0.4963], ["O", "2a", 0, 0.1361, 0.6028], ["O", "2a", 0, 0.8259, 0.1433], ["O", "4b", 0.233, 0.6771, 0.6003]], "relaxed_in": "r²SCAN", "starting_structure": "a calculated one from the Alexandria database"}, "ground_state": {"method": "r²SCAN", "program": "our DFT code", "energy_above_hull_meV_per_atom": 62, "magnetic_order": "none"}, "notes_on_the_results": {"notes": ["Charges from +1 to −1 were calculated, in a supercell of 64 atoms whose images lie 10.9 Å apart. There, at one mean-value k-point, away from Γ, VASP relaxed eleven defect structures with PBEsol, and then, with r²SCAN, the best at each charge that the defect held. A relaxation stops, often at its first step in the second functional, once it is predicted to gain under 4 meV more in the first or 8 meV in the second, and that gain is counted. One that runs out of steps may have up to 50 meV left. The size correction (after Kumagai and Oba) uses a static permittivity of 10.8 to 11.8 by axis, from our DFT code's perturbation theory with r²SCAN. That functional gives this crystal a direct gap of only 0.27 eV, so the permittivity is a rough one, from a coarse k-mesh that avoids the points of high symmetry.", "Aligned by the mean electrostatic potential, HSE06's valence-band top lies 0.73 eV below r²SCAN's, and its conduction-band bottom 0.31 eV above r²SCAN's, whose gap is 0.26 eV with the supercell's settings. Unless it is said below, a deep level stays put while those edges move, so its depth changes by that edge's shift.", "The formation energies and levels are from single points in our DFT code with r²SCAN, at the same k-point, on the structures that VASP relaxed: the perfect cell's and the defect's at charges of +1, 0 and −1. The elements' energies are our DFT code's too, as the chemical potentials are. The structures, the spins, the orbitals that decide which states count and the band masses are VASP's. So are r²SCAN's own gap and band edges above.", "The level (+1/0) is shallow: no deeper state of its electron was found by a search that began in PBEsol, and a hydrogen-like model with a calculated band mass of 0.11 free-electron masses binds it by roughly 0.012 eV.", "At a charge of +1, it has 1 O at 0.98 Å.", "With the Fermi level at the valence-band top, the formation energy is 4.02 eV at a charge of −1. By these runs that charge is never stable, and in a larger cell the defect may not keep it.", "H₂ is taken as no richer than at 1000 K and 1 bar, and all else is at 0 K. Steam and hydrogen's other gaseous compounds are counted only as solids at 0 K, so in a crystal that hydrogen reduces easily the true formation energy is higher. With the Fermi level less than 1.09 eV above the valence-band top its energy is below zero, so it would form until it had pushed the Fermi level back."]}, "run_times": {"this_property": ["Our DFT code, r²SCAN single point (16 atoms, 48 k-points): 9 s on 4 vCPUs (AMD EPYC 9R45).", "Our DFT code, HSE06 single point (16 atoms, 64 k-points): 3.6 min on 16 vCPUs (AMD EPYC 7R43).", "Our DFT code, r²SCAN single point with band energies (16 atoms, 72 k-points, bands at 4 k-points): 23 s on 4 vCPUs (Intel Xeon 6975P-C).", "Our DFT code, r²SCAN DFPT permittivity and Born charges with their ground state (16 atoms, 36 k-points): 8.4 min on 4 vCPUs (AMD EPYC 9R45).", "Our DFT code, r²SCAN DFPT Γ-point phonons with their ground state (16 atoms, 36 k-points): 23 min on 16 vCPUs (AMD EPYC).", "pydefect, finite-size charge corrections, 11 runs: 1 to 3 s each on 4 vCPUs (AMD EPYC), summing to 23 s.", "Our DFT code, r²SCAN single point, 4 runs (1 k-point): from 43 s (64 atoms) to 1.8 min (65 atoms, spin-polarised) on 4 vCPUs (Intel Xeon), summing to 4.2 min.", "Its runs, timed or not, include those on the perfect crystal, and any on an element, but not those behind its hull of competing phases."]}}